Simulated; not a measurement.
{"film": "amorphous In–Ga–Zn oxide (In:Ga:Zn = 2:2:1)", "defect": "an added H₂ molecule", "series": "H₂ molecules in amorphous In–Ga–Zn oxide (In:Ga:Zn = 2:2:1), from site to site", "method": "Plane-wave PAW DFT in our DFT code, at the one k-point (¼, ¼, ¼) and at the film's own fixed lattice. r²SCAN found the structures, with the middle of a smooth cutoff at 330 eV in the searches and then at 540 eV. HSE06, DD-PBE0 and HISS are single points at those structures, at 510 eV. DD-PBE0 has 1/ε∞ = 0.278 of exact exchange, by the film's calculated ε∞, and HISS is a double range-separated hybrid. An even number of electrons was relaxed without spin, and then tested for a lower magnetic state in r²SCAN, but in the hybrids only at saddles with a narrow gap. \"HSE06, relaxed\" is no single point, but has each structure converged again in HSE06. At each charge DFT relaxed starting structures about the site, and for a full shell that stayed there a learned potential proposed more. The lowest form at the site was taken, which needn't be the lowest in the cell. Where hops were searched, it then settled, step by step, into any lower minimum that it reaches with its electrons kept, either over less than 0.2 eV or, if that minimum is no hop away, by a way no higher than its lowest hop. Values are for the settled form unless they say otherwise. Only intact H₂ was searched, and a split pair may lie lower. Its turning is treated as a harmonic vibration, which is crude in a wide void. A formation energy has the Fermi level at the conduction edge, counts O from ½O₂ and H from ½H₂ at rest, and has Kumagai and Oba's correction for a charge's images. A level (q/q′) is the Fermi level at which those charges tie. Levels are counted from the same method's conduction edge in the perfect cell, with its atoms at rest, so a negative one is in the gap and a positive one in the band. That edge is at Γ, from a 2×2×2 mesh. Electrons that spread over more than a quarter of the atoms are the band's, and give no value. Atoms' shares and charges, lengths and harmonic wavenumbers are r²SCAN's. A free energy adds the ideal gas and three modes for each atom that comes or goes, and no other change in the film's vibrations or edges. To see whether the glass itself had relaxed, each full shell's form was undone, with any missing O put back in the best of up to 25 holes. A form one hop away wasn't, and may include such a gain. It's the end of one of the lowest few hops, and others may end lower. In, Ga and Zn count as bonded to O within 2.65, 2.35 and 2.5 Å, and to H within 2.45, 2.2 and 2.25. A bond to O is broken or made if it passes that by 0.15 Å on both sides. Coordinates are in Å from the O, the vacant site, the H or the middle of two H.", "film's_making": "The film is modelled by 8 cubic, periodic and stoichiometric cells of 168 atoms, with no surface and no hydrogen of their own. A learned potential cooled each from a melt, at 10 K/ps from 1,900 to 700 K, at no pressure. r²SCAN relaxed the cells to zero pressure, though a cube keeps a shear stress of about 1 GPa, and aged them: it put a vacancy (neutral, and +2) or a proton at each O, or a hydride beside each metal atom, relaxed, undid that and relaxed again, and kept any form that was over 0.04 eV lower with no O–O or metal–metal bond. A wider search can still find lower ones. A sputtered or ALD film isn't made so, and its structure may differ.", "known_errors": "At 34 sites r²SCAN's search was repeated with twice the effort and another seed. Of their 60 forms, 49 kept their energy within 0.05 eV. Seven came out lower, by up to 0.4 eV (about 30% of r²SCAN's gap), and four higher, by up to 0.75. Forms in five compositions were relaxed again in cells eight times as large, in r²SCAN at the lower cutoff and with no new search. Some bare vacancies then gave their electrons to the band, and fell by 0.4 to 1.5 eV (30% of r²SCAN's gap or more), so the small cell can hold forms that a film wouldn't. They were all three neutral ones whose filled level lay within 0.3 eV of the conduction edge, three of 13 from there to 0.7, and seven of nine at +1 within 0.6, but none of 13 deeper forms. With electrons kept at the defect, 39 levels moved by 0.05 eV (root mean square; 4% of that gap), and 81 formation energies by 0.06, but 20 others, in which more than five atoms move over 0.5 Å, by 0.18 (15%). At the same structures, 16 r²SCAN levels differed in VASP by 0.04 eV, and 40 formation energies by 0.07 (root mean squares; 3 and 5% of the gap). From each method's conduction edge, 29 levels lay on average 0.57 eV higher in r²SCAN than in the RPA with G₀W₀'s edge, and 0.40 higher in HSE06 (19 and 14% of G₀W₀'s gap). DD-PBE0's and HISS's differed from the RPA's by 2 and 5% of it (root mean squares), though their gaps are 17% wider.", "lab_check": "We found no measured energy of H₂ in such a film, so that is unchecked. In crystalline ZnO, r²SCAN's harmonic H–H stretch was 1.4% under the one that measured lines imply.", "cell": {"atoms": "In28 Ga28 Zn14 O98", "side_Å": 12.84, "film's_density_g/cm³": 5.88}, "site": "cell 3, site 99, an O that was chosen beside its cell's widest void", "cell's_gap_eV": {"r²SCAN": 1.36, "HSE06": 2.49, "DD-PBE0": 3.46, "HISS": 3.41, "HSE06, relaxed": 2.51}, "charges": [{"charge": "0", "starting_structures": "33, of which 4 went to another place or bonding", "hydrogen_is": "H₂", "hydrogen": [{"nearest_O_Å": 2.435, "other_H_Å": 0.748, "Bader_charge_e": 0.01}, {"nearest_O_Å": 2.278, "other_H_Å": 0.748, "Bader_charge_e": -0.02}], "from_the_chosen_site_Å": 2.55, "film's_change": {"furthest_move": "Zn by 0.81 Å", "move_over_0.5_Å": "1 Zn, 1 O and 1 Ga", "bonds_broken": "2 In–O, 1 Ga–O and 1 Zn–O", "bonds_made": "1 Ga–O and 2 Zn–O"}, "H's_wavenumbers_cm⁻¹": [4290, 610, 461, 433, 364, 286], "formation_energy_eV": {"r²SCAN": 0.08, "HSE06": 0.21, "DD-PBE0": 0.2, "HISS": 0.18, "HSE06, relaxed": 0.21}, "a_lower_form_one_hop_away": {"hop": "from H₂ to one H on metal and a hydroxyl", "barrier_in_r²SCAN_eV": 1.04, "formation_energy_eV": {"r²SCAN": -0.16, "HSE06": -0.11, "DD-PBE0": -0.15, "HISS": -0.25, "HSE06, relaxed": -0.11}}, "to_add_for_a_free_energy_eV": {"for its H, against 0.05 bar of H₂": {"100 °C": 0.6}}}], "note_on_the_runs": "A run of rough relaxations has up to four, with the time of all and the steps of the longest.", "run_times": ["rough r²SCAN relaxations of a search, in our DFT code, 12 runs (168 to 170 atoms): 45 to 518 s each on 8 vCPUs (AMD EPYC, Intel Xeon).", "relaxations with a learned potential, and not DFT (170 atoms): 7 s on one shared H100.", "r²SCAN relaxation and single point, in our DFT code, 3 runs (168 to 170 atoms): 204 to 226 s each on 8 vCPUs (AMD EPYC).", "single points in HSE06, DD-PBE0, HISS, with the search for lower states, in our DFT code, 2 runs (168 to 170 atoms): 39 to 45 s each on one H200.", "HSE06 relaxation and single point, in our DFT code, 2 runs (168 to 170 atoms): 24 to 26 s each on one H200.", "r²SCAN force constants by finite differences, in our DFT code (170 atoms): 418 s on 8 vCPUs (AMD EPYC).", "the molecule H₂ in each method, in our DFT code (2 atoms): 50 s on one H200.", "single points in r²SCAN, HSE06, DD-PBE0, HISS, with the search for lower states, in our DFT code (168 atoms): 126 s on one H200.", "single points in HSE06, with the search for lower states, in our DFT code (168 atoms): 35 s on one H200."]}